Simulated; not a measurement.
{"series": "Capture at the levels of As_N–Be_Ga in wurtzite GaN", "what_changes": "the charge", "about": "These values are gathered from the members' own records, and the series may have further members that aren't given here. A pair of members is compared in the methods that have both. The methods disagree on it if two put it in opposite orders, each by more than any stated margin, and it's otherwise too close to tell if one is within that margin. Signs are counted likewise. A percentage is null where the mean size is within the margin. Agreement between methods doesn't show that they're right.", "quantities": [{"quantity": "the level above the valence band, in eV", "methods_and_checks": ["DFT, in supercells of 120 to 224 sites, with the screened hybrid HSE06, r²SCAN with 1/ε∞ of exact exchange (DD-r²SCAN), the middle-range hybrid HISS and plain r²SCAN. Each has its own band edges and its own curves, along the line between the two charges' minima. A small v is a vacancy. HSE06's levels passed their lab check, missing 55 measured ones, mostly in Si, Ge and GaN, by 0.13 eV on average (10% of the gap), while HISS's and r²SCAN's failed it. HSE06's differences within a host missed by 0.14 eV, nearly their own mean size, its only three in oxides were about 0.4 eV too shallow, and no gate oxide or silicon nitride was checked."], "members": [{"member": "(+2/+1)", "note": "Its own record has further notes. It's outside the gap in r²SCAN.", "HSE06": 0.31, "DD-r²SCAN": 0.52, "HISS": 0.62}, {"member": "(+1/0)", "HSE06": 0.76, "DD-r²SCAN": 0.82, "HISS": 1.05, "r²SCAN": 0.09}, {"member": "(0/-1)", "HSE06": 1.39, "DD-r²SCAN": 1.61, "HISS": 1.69, "r²SCAN": 0.94}]}, {"quantity": "the mean of the two charges' relaxation energies, in eV", "methods_and_checks": ["DFT, in supercells of 120 to 224 sites, with the screened hybrid HSE06, r²SCAN with 1/ε∞ of exact exchange (DD-r²SCAN), the middle-range hybrid HISS and plain r²SCAN. Each has its own band edges and its own curves, along the line between the two charges' minima. A small v is a vacancy. These missed their lab check: 20 in HSE06, mostly in GaN, were too large by 0.17 eV on average (53% of their mean), as an offset and not a factor, though changes within a host were good to 28%."], "members": [{"member": "(+2/+1)", "note": "Its own record has further notes. r²SCAN's rests on an extended curve.", "HSE06": 0.6, "DD-r²SCAN": 0.63, "r²SCAN": 0.47}, {"member": "(+1/0)", "HSE06": 1.29, "DD-r²SCAN": 1.34, "HISS": 1.59, "r²SCAN": 0.88}, {"member": "(0/-1)", "DD-r²SCAN": 0.6, "HISS": 0.67, "r²SCAN": 0.48}]}, {"quantity": "the classical barrier to capturing an electron, in eV, where the level is in the gap and the curves give one under 2.5", "methods_and_checks": ["DFT, in supercells of 120 to 224 sites, with the screened hybrid HSE06, r²SCAN with 1/ε∞ of exact exchange (DD-r²SCAN), the middle-range hybrid HISS and plain r²SCAN. Each has its own band edges and its own curves, along the line between the two charges' minima. A small v is a vacancy. These missed their lab check: half of 16 in HSE06 were 0.12 to 2.3 eV where the measured activation energy is under 0.09, so a high one doesn't show that the real capture is slow."], "members": [{"member": "(+2/+1)", "note": "Its own record has further notes."}, {"member": "(+1/0)", "note": "HSE06's, DD-r²SCAN's, HISS's and r²SCAN's rest on an extended curve.", "HSE06": 0.05, "r²SCAN": 0.04}, {"member": "(0/-1)"}]}, {"quantity": "the classical barrier to capturing a hole, in eV, where the level is in the gap and the curves give one under 2.5", "methods_and_checks": ["DFT, in supercells of 120 to 224 sites, with the screened hybrid HSE06, r²SCAN with 1/ε∞ of exact exchange (DD-r²SCAN), the middle-range hybrid HISS and plain r²SCAN. Each has its own band edges and its own curves, along the line between the two charges' minima. A small v is a vacancy. These missed their lab check: half of 16 in HSE06 were 0.12 to 2.3 eV where the measured activation energy is under 0.09, so a high one doesn't show that the real capture is slow."], "members": [{"member": "(+2/+1)", "note": "Its own record has further notes.", "HSE06": 0.03, "DD-r²SCAN": 0.0, "HISS": 0.0}, {"member": "(+1/0)", "HSE06": 0.04, "HISS": 0.08, "r²SCAN": 0.01}, {"member": "(0/-1)", "note": "HSE06's, DD-r²SCAN's, HISS's and r²SCAN's rest on an extended curve."}]}]}